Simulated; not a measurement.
{"formula": "Sc2PtCuAl4", "space_group": "Amm2", "property": "optical response and colour of a metal", "method": {"name": "r²SCAN", "program": "dft", "known_error": "In our tests on 21 metals, its reflectance near 633 nm missed the measured one by 4 percentage points in the median, but by 19 to 28 in copper, TiN and AuAl₂, and in an earlier test by 38 in VN."}, "notes": ["The spectrum is that of independent particles, without local fields or spin–orbit coupling. The free electrons' damping isn't calculated, but taken as 0.1 eV. The transitions between bands are smeared by 0.1 eV, and their lifetimes, which would smooth peaks and dips, are left out.", "A reflectance is a flat surface's at normal incidence, and the colour is that of its mirror reflection in daylight. They and ε are means over polarisations. The film is free-standing and has that mean ε, and the sunlight is AM1.5G. The sphere is far smaller than the wavelength, and a value for a range is a mean over photon energy.", "The lowest plasmon is taken as the first energy at which ε₁ rises through zero with an ε₂ under 2, or under 5 if that zero is sharp. The strongest peak of energy loss can lie far higher. Over 8 eV ε₁ often grazes zero, so the plasmon can be many eV wide, and another zero could have counted. Its energy hasn't been tested against measurement."], "structure": {"cell": {"a": 6.662, "b": 4.14, "c": 9.721}, "sites": [["Sc", "2a", 0, 0, 0], ["Sc", "2b", 0.5, 0, 0.1455], ["Pt", "2a", 0, 0, 0.2817], ["Cu", "2b", 0.5, 0, 0.8668], ["Al", "4c", 0.2035, 0, 0.7132], ["Al", "4c", 0.3042, 0, 0.4356]], "relaxed_in": "r²SCAN", "starting_structure": "a calculated one from the Open Quantum Materials Database"}, "values": {"unscreened_plasma_energy_of_free_electrons_eV": 3.3, "least_unscreened_plasma_energy_over_polarisations_eV": 2.11, "polarisation_of_plasmon_and_onset": "along b", "lowest_plasmon_eV": 15.71, "interband_onset_eV": null, "reflectance_percent": {"450 nm": 49, "550 nm": 54, "633 nm": 58, "650 nm": 58}, "permittivity_at_633_nm": {"ε1": -2.6, "ε2": 23}, "interband_ε2": {"0.5 eV": 28, "0.75 eV": 27, "1 eV": 32, "1.25 eV": 36, "1.5 eV": 33, "2 eV": 22, "3 eV": 13, "5 eV": 12}, "plasmonic_quality_−ε1/ε2_at_633_nm": 0.12, "colour_CIELAB": {"L*": 79, "a*": 0, "b*": 5, "C*": 5}, "sunlight_absorbed_by_an_opaque_piece_percent": 44, "daylight_through_a_10_nm_film_percent": 23, "width_of_hyperbolic_range_eV": 0.0, "absorption_of_a_small_sphere_in_water_um2_per_um3": {"400 to 700 nm": 16, "700 to 1350 nm": 4.0}, "mean_interband_ε2_from_800_to_2500_nm": 31}, "ground_state": {"method": "r²SCAN", "program": "dft", "energy_above_hull_meV_per_atom": 0, "magnetic_order": "none"}, "notes_on_the_results": {"notes": ["The free electrons' plasma energy is 3.30 eV (2.1 along a, 4.0 along b and 3.5 along c). The plasmon is given for light polarised along b, where the crystal conducts best. That polarisation's ε₁ first rises through zero at 0.77 eV, but with an ε₂ of 30 that is too damped to count as a plasmon. The lowest zero that is sharp, or has little loss, is the plasmon at 15.71 eV.", "Up to 8 eV, the mean ε₂ of the transitions between bands has a local peak of 36 at 1.2 eV. For light polarised along b, the ε₂ of the transitions between bands is already over 1 at 0.3 eV, the lowest energy that is looked at, so no onset is given. A clear window, in which it stays under 1 just above the plasmon, is looked for only where the plasmon lies under 5 eV.", "At 633 nm, depending on the polarisation, it reflects 60% along a, 53% along b and 60% along c, a contrast of 7 points.", "The absorption of a small sphere of it in water has no strong, clear peak between 0.5 and 5 eV, but rises to 44 μm² per μm³ by 5 eV. The sphere's plasmon needs ε₁ near −3.5 and a small ε₂.", "From 2.37 eV to 5.15 eV, ε₁ is negative for one polarisation and positive for another, and that is the widest of several such stretches. But to count as hyperbolic it has to be larger in size than ε₂ in both, and no such range is 0.05 eV wide. Within that stretch it comes nearest at 2.84 eV, where ε is −0.87 + 17i along a, 4.9 + 13i along b and −4.8 + 11i along c."]}, "run_times": {"this_property": ["r²SCAN single point with independent-particle optics (8 atoms, 540 k-points, 56 empty bands): 48 min on 4 vCPUs (AMD EPYC)."]}}